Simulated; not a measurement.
{"formula": "BaCrO4", "space_group": "Pnma", "property": "band gap under pressure", "method": {"name": "r²SCAN, from cells of slightly less and more volume with the shape and atoms relaxed, at 0 K", "program": "dft", "known_error": "In our tests of r²SCAN on nine mostly stiff crystals without moments, the gap's dE/d ln V was on average 1.0 eV from the measured one and its dE/dP 7 meV per GPa, though a soft crystal's error per GPa can be many times that."}, "notes": ["The remaining notes are on the crystal's structure and ground state.", "In a chromate or an alkali metal's vanadate, the gap in r²SCAN can be too wide, as four were by 15 to 23% in our tests."], "caution": "Some of these results are doubtful; see the notes after them.", "values": {"gap_slope_with_pressure_meV_per_GPa": 3.0, "gap_slope_with_log_volume_eV": -0.16, "least_direct_gap_slope_with_log_volume_eV": 0.14, "hydrostatic_bulk_modulus_GPa": 54.2}, "measured": ["Measured: bulk modulus 53 GPa.", "Measured: bulk modulus 53.3 GPa (powder, synchrotron X-ray diffraction in a diamond-anvil cell with helium)."], "structure": {"cell": {"a": 9.104, "b": 5.534, "c": 7.335}, "sites": [["Ba", "4c", 0.1836, 0.25, 0.1558], ["Cr", "4c", 0.058, 0.25, 0.6938], ["O", "4c", 0.1824, 0.25, 0.5335], ["O", "4c", 0.3908, 0.25, 0.8858], ["O", "8d", 0.0815, 0.0092, 0.8222]], "relaxed_in": "r²SCAN", "starting_structure": "a calculated one from the Materials Project"}, "ground_state": {"method": "r²SCAN", "program": "dft", "energy_above_hull_meV_per_atom": 0, "band_gap_eV": 3.24, "magnetic_order": "none"}, "notes_on_the_results": {"notes": ["With 2% less and more volume (steps of 0.02 in ln V), and the shape and atoms relaxed, the pressure changes by +1.14 and −1.02 GPa, which is a bulk modulus of 54.2 GPa. Each 1% of volume changes a by 0.19%, b by 0.50% and c by 0.31%.", "The r²SCAN gap changes by +4 meV when squeezed and by −3 meV when stretched, so dE/d ln V is −0.16 eV and dE/dP is 3.0 meV per GPa.", "The least direct gap changes by −3 meV when squeezed and by +2 meV when stretched, so its dE/d ln V is 0.14 eV and its dE/dP is −2.6 meV per GPa.", "A slope of under 1 eV in the volume is within the method's error, so even its sign is unsure."]}, "run_times": {"this_property": ["r²SCAN relaxation in a fixed cell, 6 runs (24 atoms, 96 k-points): from 17 s (3 steps) to 40 s (6 steps) on 16 vCPUs (AMD EPYC), summing to 2.6 min.", "r²SCAN single point with band energies, 3 runs (24 atoms, bands at 29 k-points): from 9 s (36 k-points) to 11 s (24 k-points) on 16 vCPUs (AMD EPYC), summing to 29 s.", "Together these used 49 vCPU-minutes."]}}